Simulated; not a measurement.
{"formula": "Y2MgSe4", "space_group": "Fd-3m", "property": "vacancy", "of": {"defect": "Mg vacancy", "charge": 0}, "method": {"name": "r²SCAN+rVV10 supercell, relaxed in a fixed cell", "program": "dft", "known_error": "In 25 pure metals the vacancy's energy was 0.3 eV from the measured one on average and up to 1.1 eV off, and five vacancies other than O's in compounds with a gap were 0.2 to 1.1 eV too low; no alloy or metallic compound was checked, and of magnetic compounds only two oxides, whose O vacancies were 0.3 and 0.9 eV too high."}, "notes": ["It is in a supercell of 70 atoms that repeats every 11.6 Å.", "In the compound the chemical potential of Mg is at most its element's, and wherever it is lower, the vacancy costs less by as much.", "This functional tends to spread holes that may really be localised, with a distortion and a deep level, and no starting structure was made to localise a single one.", "Only the neutral defect was calculated, though in a crystal with a gap a charged one may cost less.", "The remaining notes are on the crystal's structure and ground state.", "The gap in r²SCAN+rVV10 is typically 20 to 30% too narrow, by our tests."], "caution": "Some of these results are doubtful; see the notes after them.", "structure": {"origin_choice": 2, "cell": {"a": 11.588}, "sites": [["Y", "16c", 0, 0, 0], ["Mg", "8b", 0.375, 0.375, 0.375], ["Se", "32e", 0.2459, 0.2459, 0.2459]], "relaxed_in": "r²SCAN+rVV10", "starting_structure": "a calculated one from the Materials Project"}, "values": {"formation_energy_with_its_atom_put_in_its_element_eV": 5.34, "the_same_with_no_atom_moved_eV": 5.56, "element_as": "hcp Mg (space group P6_3/mmc)", "change_of_net_moment_muB": 0.0}, "ground_state": {"method": "r²SCAN+rVV10", "program": "dft", "energy_above_hull_meV_per_atom": 7, "magnetic_order": "none"}, "notes_on_the_results": {"notes": ["The energy with no atom moved is rough, since it adds the gain by relaxing as found on the relaxation's coarser k-points.", "Relaxing moves the nearest atoms: 4 Se by 0.03 Å outwards.", "The crystal's gap in r²SCAN+rVV10 is 1.77 eV, and the vacancy leaves 2.0 holes in the valence band or near it. Electrons or holes crowd the band of so small a cell, and an estimate of that, 0.03 eV, has been taken off the energy.", "The final run's finer k-points raised the vacancy's energy by 0.14 eV, which is included. A learned potential (PET-OMat) gave DFT its first guess, and found no other low minimum by pushing the atoms around this vacancy. A further starting structure for DFT had a new bond between two of the vacancy's anions. That gave no clearly lower form."]}, "run_times": {"this_property": ["The learned potential PET-OMat, relaxations of a supercell with a vacancy (69 atoms, 1 defect position): 35 s on 16 vCPUs (AMD EPYC).", "r²SCAN+rVV10 relaxation in a fixed cell, 3 runs (3 k-points): from 26 s (69 atoms, 4 steps) to 55 s (69 atoms, 8 steps) on 16 vCPUs (AMD EPYC), summing to 1.8 min.", "r²SCAN+rVV10 single point, 6 runs (69 atoms): from 22 s (3 k-points) to 50 s (3×3×3 k-mesh) on 16 vCPUs (AMD EPYC), summing to 3.5 min.", "r²SCAN+rVV10 single point, 2 runs (14 atoms): 6 s (15 k-points) and 17 s (135 k-points) on 4 vCPUs (AMD EPYC).", "Together these used 96 vCPU-minutes.", "Its runs, timed or not, include those on the perfect crystal, but not any shared ones behind its element's energy."]}}